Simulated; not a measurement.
{"material": "amorphous SiO₂/largely crystalline HfO₂ with an oxide layer of 75% Po and 25% Ra", "family": "dipole layers between amorphous silica and largely crystalline hafnia", "design": {"dopant": "Ra", "codopant": "Po", "share": 75}, "added_cations_1e14_per_cm2": {"Po": 5.44, "Ra": 1.81}, "method": "Learned potentials made this structure. NEP89 quenched the two films, and PET-MAD relaxed them, and then, with every mass set to 25 u, melted the middle of the stack at 5000 K, held it at 3200 K for 4.5 ps, cooled it to 1400 K in 9 ps and then to 100 K, and relaxed it. r²SCAN at 500 eV (PAW, Γ point, dipole correction) then relaxed it for up to 12 steps, towards 0.12 eV/Å. Atoms tagged 0 stayed where the potentials put them, and those tagged 2 moved as one body. The undoped stacks' and crystalline oxides' values were calculated beforehand in the DFT code, with the same PAW files. A threshold shift is the vacuum step of a blank, which is the same stack with a layer of HfO₂, less this stack's.", "check_against_measurements": "This method missed its check: for six elements, differences between mean shifts were 0.32 V off, where 0.25 was allowed and predicting no change gives 0.44. That supports a large change's direction, and not its size. The other quantities are unchecked. No measured shift was compared for Po. No measured shift was compared for Ra.", "limits": "There is no silicon channel, gate metal or fixed charge, and the layer was put at the interface by hand. The potentials have no explicit long-range electrostatics. PET-MAD's energies favour large dipoles more than r²SCAN's do, so it probably exaggerates differences between layers. The slab's free faces can set its gap. The melt's height is fixed by an assumed volume for each oxide, which the added thickness mostly repeats.", "note": "This is one small glass. Its step scatters from glass to glass by 0.6 to 1.2 V, depending on the layer, so only the mean of many is a prediction. A state's shares are as the DFT code divides it among the atoms, and another division would give other shares.", "zero_of_the_shifts": "The blank only adds HfO₂ to HfO₂, which should shift nothing, yet its vacuum step lies 0.26 ± 0.05 V from that of the stack with no layer, for an unknown cause. So the zero of these shifts is unsure by about that much, and those from the blank were mostly more negative than the measured ones.", "threshold_shift_of_all_cells_V": {"mean": -1.266, "standard_error": 0.074, "cells": 126, "mean_from_the_stack_with_no_layer": -0.997}, "r2SCAN": {"vacuum_step_hafnia_less_silica_eV": -0.759, "slab_gap_eV": 2.72, "highest_filled_state_shares": {"O": 0.95, "Si": 0.0, "Hf": 0.03, "Ra": 0.0, "Po": 0.01}, "lowest_empty_state_shares": {"O": 0.47, "Si": 0.02, "Hf": 0.0, "Ra": 0.0, "Po": 0.5}, "threshold_shift_V": -1.168, "largest_force_left_eV_per_angstrom": 0.107, "dopants": {"Po": {"effective_coordination_number": 3.67, "oxygen_bond_angstrom": 2.082, "share_of_its_oxygens_on_Si": 0.37, "share_of_its_oxygens_on_Hf": 0.42}, "Ra": {"effective_coordination_number": 6.35, "oxygen_bond_angstrom": 2.803, "share_of_its_oxygens_on_Si": 0.33, "share_of_its_oxygens_on_Hf": 0.58}}, "Si_O_Si_bridges": 44, "oxygens_on_one_Si": 8, "O_O_bonds": 0}, "structure_from_the_learned_potentials": {"cell_angstrom": [10.5, 10.5, 30.0], "elements": "O O O O Si O O Si Si Si O O Si O O O O Si Si O O O O O Si Si O Si O O O O O Si Si Si O Si Si Si Si O O O O O O Si O O O O O O O O O O Si Si Si O O Si O O Si O O O Si O O O O O Hf O O Hf O O O O Hf O O O O O O O Hf O Hf O Hf O O Hf O O Hf Hf Hf Hf O Hf Hf O O Hf O O Hf O O O O O O Hf Hf O Hf O O O O O Hf Hf Hf O O Hf O Hf O O Hf O O O Ra O O O O O O Po O Po O O O Po Ra Po Po Po O O O O", "tags": "1011010000011000100100010110010101111111100011011001010111101110100100012111122221221221111122111222111211122112121221212111211212122222122112221111111111111111111111", "positions_angstrom": [[3.006, 7.25, 9.813], [8.428, 9.501, 7.529], [1.333, 2.534, 9.631], [3.0, 2.535, 14.483], [6.46, 1.243, 6.052], [7.904, 6.962, 12.188], [7.334, 5.438, 5.769], [0.918, 10.482, 6.566], [5.293, 10.36, 8.297], [8.407, 6.592, 6.228], [3.147, 2.494, 6.135], [0.561, 6.847, 13.108], [8.031, 8.44, 11.429], [2.041, 4.934, 6.106], [6.105, 4.55, 8.019], [6.341, 0.931, 7.645], [5.334, 10.405, 9.927], [0.314, 2.493, 8.379], [7.405, 8.448, 8.224], [1.604, 0.011, 10.221], [0.814, 1.424, 7.289], [8.409, 8.034, 5.397], [5.873, 8.886, 7.836], [4.637, 5.276, 10.154], [0.693, 5.272, 6.973], [6.345, 0.328, 11.134], [7.577, 1.124, 10.44], [3.574, 0.929, 6.181], [9.287, 2.164, 8.772], [5.231, 2.858, 9.994], [3.861, 0.274, 7.656], [2.14, 1.876, 12.077], [2.281, 0.068, 5.668], [0.602, 9.555, 9.356], [2.703, 3.066, 13.02], [1.528, 5.783, 12.342], [1.557, 9.248, 13.071], [1.445, 6.763, 9.65], [1.215, 1.463, 10.856], [2.983, 9.232, 13.915], [5.432, 3.016, 11.612], [7.872, 6.982, 7.72], [10.147, 10.115, 5.618], [5.003, 0.852, 5.382], [7.011, 9.605, 11.97], [0.555, 8.065, 9.926], [0.218, 3.897, 7.638], [9.099, 1.148, 10.033], [4.11, 3.575, 12.355], [9.927, 5.966, 6.202], [1.153, 6.205, 8.201], [5.312, 7.278, 11.503], [7.592, 0.254, 5.392], [2.219, 5.725, 16.055], [3.555, 4.084, 8.146], [6.623, 4.102, 11.967], [3.093, 6.23, 12.202], [10.12, 1.532, 11.264], [0.103, 8.457, 13.158], [6.264, 4.364, 6.387], [4.003, 6.566, 10.886], [9.648, 10.214, 9.557], [1.047, 5.666, 10.786], [4.898, 4.13, 9.06], [2.906, 10.224, 15.284], [6.743, 2.852, 5.938], [3.355, 4.049, 6.52], [9.342, 4.342, 17.04], [0.94, 9.397, 7.77], [4.732, 4.597, 5.832], [8.635, 9.6, 5.92], [7.699, 8.37, 9.839], [4.466, 9.534, 22.802], [8.709, 9.623, 19.32], [0.622, 7.835, 20.673], [5.506, 5.771, 19.412], [9.569, 4.322, 19.193], [7.235, 0.788, 24.562], [1.937, 9.532, 22.596], [0.695, 2.535, 24.184], [7.234, 7.79, 24.574], [4.602, 7.46, 17.109], [7.234, 4.283, 24.568], [4.791, 4.288, 24.61], [4.284, 0.989, 19.017], [4.791, 7.782, 24.613], [4.47, 2.537, 22.797], [8.388, 7.744, 20.966], [8.27, 0.784, 21.07], [8.073, 4.237, 20.861], [0.479, 4.296, 20.727], [3.077, 0.875, 20.875], [5.94, 2.535, 24.191], [9.713, 9.534, 22.805], [4.144, 4.348, 18.981], [5.83, 7.886, 20.78], [7.13, 2.332, 20.46], [4.793, 0.787, 24.613], [7.186, 6.043, 22.613], [5.938, 9.534, 24.194], [8.156, 10.397, 17.057], [3.121, 7.763, 20.918], [9.817, 0.735, 18.643], [0.689, 6.035, 24.187], [1.635, 2.54, 20.443], [1.804, 9.552, 20.372], [0.334, 2.678, 18.793], [3.352, 7.785, 23.082], [5.934, 6.036, 24.194], [10.271, 1.056, 16.6], [0.598, 9.408, 18.648], [8.599, 7.786, 23.095], [3.077, 4.296, 20.87], [7.184, 9.536, 22.609], [7.045, 6.179, 20.566], [4.468, 6.037, 22.794], [10.047, 4.289, 24.615], [6.261, 8.813, 18.595], [1.988, 7.788, 24.56], [5.896, 0.579, 20.168], [9.715, 6.038, 22.801], [1.681, 6.056, 20.464], [7.121, 9.528, 20.501], [0.569, 0.756, 20.373], [3.354, 4.286, 23.079], [7.883, 2.466, 15.172], [2.932, 2.574, 18.804], [1.941, 2.537, 22.596], [4.514, 4.44, 17.012], [1.988, 4.282, 24.553], [4.437, 7.693, 19.249], [3.356, 0.785, 23.079], [8.602, 4.287, 23.094], [10.048, 0.786, 24.613], [9.717, 2.539, 22.801], [0.693, 9.532, 24.186], [6.55, 10.056, 15.139], [8.605, 0.786, 23.091], [1.988, 0.783, 24.55], [4.259, 9.942, 13.236], [9.628, 7.758, 19.241], [1.938, 6.041, 22.6], [10.046, 7.783, 24.618], [7.19, 2.541, 22.607], [1.408, 3.246, 16.393], [9.54, 8.811, 11.949], [8.316, 6.048, 19.07], [3.192, 7.758, 14.525], [5.744, 1.497, 12.118], [7.186, 5.368, 14.947], [3.43, 9.548, 19.028], [4.116, 6.089, 15.696], [1.604, 4.311, 13.053], [8.761, 0.54, 15.212], [4.666, 0.931, 17.094], [5.461, 2.91, 19.476], [9.022, 7.856, 17.26], [6.313, 5.951, 12.889], [1.156, 8.089, 16.443], [7.44, 4.007, 16.431], [7.125, 8.558, 16.766], [4.717, 0.771, 14.97], [3.012, 6.143, 18.926], [9.911, 8.896, 14.551], [8.361, 2.396, 18.894], [0.321, 6.012, 18.862]]}, "structure_after_r2SCAN": {"cell_angstrom": [10.5, 10.5, 30.0], "elements": "O O O O Si O O Si Si Si O O Si O O O O Si Si O O O O O Si Si O Si O O O O O Si Si Si O Si Si Si Si O O O O O O Si O O O O O O O O O O Si Si Si O O Si O O Si O O O Si O O O O O Hf O O Hf O O O O Hf O O O O O O O Hf O Hf O Hf O O Hf O O Hf Hf Hf Hf O Hf Hf O O Hf O O Hf O O O O O O Hf Hf O Hf O O O O O Hf Hf Hf O O Hf O Hf O O Hf O O O Ra O O O O O O Po O Po O O O Po Ra Po Po Po O O O O", "tags": "1011010000011000100100010110010101111111100011011001010111101110100100012111122221221221111122111222111211122112121221212111211212122222122112221111111111111111111111", "positions_angstrom": [[2.896, 7.238, 9.882], [8.428, 9.501, 7.529], [1.329, 2.503, 9.637], [2.808, 2.473, 14.532], [6.46, 1.243, 6.052], [7.712, 6.914, 12.207], [7.334, 5.438, 5.769], [0.918, 10.482, 6.566], [5.293, 10.36, 8.297], [8.407, 6.592, 6.228], [3.147, 2.494, 6.135], [0.342, 6.693, 13.07], [7.874, 8.382, 11.44], [2.041, 4.934, 6.106], [6.105, 4.55, 8.019], [6.341, 0.931, 7.645], [5.307, 10.429, 9.919], [0.314, 2.493, 8.379], [7.405, 8.448, 8.224], [1.563, -0.038, 10.217], [0.814, 1.424, 7.289], [8.409, 8.034, 5.397], [5.873, 8.886, 7.836], [4.594, 5.292, 10.138], [0.693, 5.272, 6.973], [6.3, 0.345, 11.139], [7.56, 1.117, 10.472], [3.574, 0.929, 6.181], [9.287, 2.164, 8.772], [5.206, 2.88, 10.032], [3.861, 0.274, 7.656], [2.109, 1.774, 12.085], [2.281, 0.068, 5.668], [0.548, 9.531, 9.347], [2.581, 2.984, 13.05], [1.358, 5.67, 12.32], [1.272, 9.105, 13.082], [1.35, 6.742, 9.669], [1.187, 1.415, 10.849], [2.673, 9.052, 13.947], [5.339, 3.022, 11.664], [7.872, 6.982, 7.72], [10.147, 10.115, 5.618], [5.003, 0.852, 5.382], [6.883, 9.579, 11.974], [0.444, 8.037, 9.899], [0.218, 3.897, 7.638], [9.076, 1.145, 10.029], [3.998, 3.518, 12.416], [9.927, 5.966, 6.202], [1.153, 6.205, 8.201], [5.126, 7.233, 11.63], [7.592, 0.254, 5.392], [1.574, 5.478, 15.957], [3.555, 4.084, 8.146], [6.457, 4.174, 12.047], [2.937, 6.088, 12.201], [10.097, 1.515, 11.258], [-0.151, 8.292, 13.162], [6.264, 4.364, 6.387], [3.876, 6.503, 10.929], [9.606, 10.209, 9.543], [0.912, 5.61, 10.748], [4.898, 4.13, 9.06], [2.506, 10.043, 15.313], [6.743, 2.852, 5.938], [3.355, 4.049, 6.52], [8.741, 3.97, 17.057], [0.94, 9.397, 7.77], [4.732, 4.597, 5.832], [8.635, 9.6, 5.92], [7.604, 8.347, 9.841], [3.765, 9.182, 22.818], [8.038, 9.268, 19.339], [-0.056, 7.498, 20.682], [4.832, 5.403, 19.441], [8.924, 3.974, 19.231], [6.534, 0.435, 24.577], [1.236, 9.18, 22.611], [-0.006, 2.182, 24.2], [6.533, 7.438, 24.589], [3.953, 7.076, 17.144], [6.533, 3.931, 24.583], [4.09, 3.936, 24.626], [3.649, 0.643, 19.054], [4.09, 7.43, 24.628], [3.769, 2.184, 22.812], [7.716, 7.382, 20.966], [7.607, 0.444, 21.066], [7.413, 3.895, 20.875], [-0.196, 3.949, 20.763], [2.407, 0.524, 20.889], [5.239, 2.182, 24.206], [9.012, 9.181, 22.82], [3.464, 3.996, 19.002], [5.158, 7.522, 20.798], [6.459, 1.985, 20.482], [4.092, 0.434, 24.628], [6.485, 5.691, 22.628], [5.237, 9.182, 24.209], [7.513, 10.112, 17.11], [2.441, 7.42, 20.93], [9.171, 0.391, 18.711], [-0.012, 5.682, 24.202], [0.976, 2.195, 20.457], [1.143, 9.209, 20.397], [-0.327, 2.332, 18.828], [2.651, 7.432, 23.097], [5.233, 5.683, 24.209], [9.697, 0.687, 16.654], [-0.065, 9.1, 18.688], [7.898, 7.434, 23.111], [2.394, 3.935, 20.878], [6.483, 9.184, 22.624], [6.384, 5.822, 20.574], [3.768, 5.684, 22.809], [9.346, 3.936, 24.63], [5.602, 8.488, 18.618], [1.287, 7.435, 24.575], [5.223, 0.234, 20.228], [9.014, 5.686, 22.816], [1.004, 5.717, 20.485], [6.45, 9.169, 20.519], [-0.1, 0.414, 20.427], [2.654, 3.933, 23.094], [7.233, 2.077, 15.298], [2.278, 2.205, 18.803], [1.24, 2.185, 22.611], [3.799, 4.086, 17.031], [1.287, 3.929, 24.568], [3.778, 7.331, 19.271], [2.656, 0.432, 23.094], [7.902, 3.934, 23.109], [9.347, 0.434, 24.629], [9.016, 2.186, 22.816], [-0.008, 9.18, 24.201], [6.056, 9.703, 15.121], [7.904, 0.434, 23.106], [1.287, 0.43, 24.565], [3.913, 9.845, 13.284], [8.972, 7.411, 19.231], [1.238, 5.689, 22.616], [9.345, 7.43, 24.633], [6.489, 2.188, 22.622], [0.853, 2.919, 16.381], [9.39, 8.722, 11.902], [7.621, 5.701, 19.032], [2.916, 7.576, 14.52], [5.682, 1.494, 12.133], [6.63, 5.02, 15.063], [2.765, 9.199, 19.03], [3.486, 5.715, 15.72], [1.445, 4.186, 12.995], [8.215, 0.197, 15.302], [4.242, 0.594, 17.173], [4.785, 2.562, 19.513], [8.405, 7.572, 17.228], [6.137, 5.969, 12.994], [0.763, 7.961, 16.494], [6.866, 3.652, 16.524], [6.517, 8.253, 16.82], [4.322, 0.552, 15.065], [2.338, 5.792, 18.952], [9.567, 8.672, 14.516], [7.67, 2.079, 18.893], [-0.351, 5.665, 18.902]]}, "run_times": ["melt and quench of 2 cells with the learned potential PET-MAD, 64 runs (166 atoms): 2,063 to 6,003 s each on 4 vCPUs (AMD EPYC, Intel Xeon).", "r²SCAN relaxation, 128 runs (166 atoms): 557 to 3,109 s each on 16 vCPUs (AMD EPYC, Intel Xeon).", "HSE06 single point, 4 runs (166 atoms): 847 to 1,569 s each on 16 vCPUs (AMD EPYC, Intel Xeon)."]}